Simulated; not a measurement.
{"formula": "C24H24O2S6", "space_group": "P-1", "property": "relaxed structure and formation energy", "method": {"name": "r²SCAN+rVV10", "program": "dft", "known_error": "On molecular and organic crystals with hydrogen in our tests, none with a Hubbard U, it put 14 formation energies 0.1 eV per atom below their measured enthalpies, and made volumes 5% too small, on average. Its competing phases and elements may have used any of our builds. Put on one zero, their energies agreed within 0.13 meV per atom in nine of ten, but about one magnetic run in fifty ended in another state."}, "notes": ["The hull is built from a list of measured and predicted phases of these elements, in the same method. Most of those were relaxed by a learned potential and then loosely by DFT, which in a few left the potential's cell as it was.", "The formation energy leaves out zero-point energy, which matters with so much hydrogen.", "The cohesive energy is relative to free atoms, and not to free molecules.", "An organic compound can lie far above the hull and still keep, since its bonds change only over high barriers.", "The groups are judged by their atoms' distances, and leave out bonds to metals.", "A label such as C1 counts that element's sites, in the structure's order.", "The formation energy is relative to graphite, H₂ molecules, O₂ molecules and orthorhombic S₈.", "Our list of phases has no other structure of this formula, so none was compared."], "caution": "Some of these results are doubtful; see the notes after them.", "values": {"formation_energy_eV_per_atom": -0.074, "energy_above_hull_meV_per_atom": 155, "cohesive_energy_eV_per_atom": 4.81, "band_gap_eV": 0.52, "gap_is_direct": false, "least_direct_gap_eV": 0.54, "density_g_per_cm3": 1.52, "volume_Å3_per_atom": 10.48, "magnetic_order": "none", "covalent_groups_of_non_metals_per_formula_unit": {"C24H24O2S6": 1}, "dimensions_of_bonding": 0, "is_polar": false, "nearest_neighbours_Å": {"C–H": 1.08, "C–O": 1.21, "C–C": 1.38, "C–S": 1.72}, "neighbours": {"C1, C6 and C8": "1 H at 1.08 Å and 2 C at 1.38 to 1.41 Å (C–C–C 113 to 115°)", "C2": "1 C at 1.39 Å and 2 S at 1.72 Å", "C3": "1 O at 1.21 Å, 1 C at 1.48 Å (O–C–C 130°) and 1 S at 1.80 Å", "C4": "3 C (1 at 1.40, 1 at 1.41 and 1 at 1.48 Å)", "C5": "2 H at 1.09 Å (110° apart), 1 C at 1.52 Å and 1 S at 1.81 Å (C–C–S 107°)", "C7 and C9": "2 H at 1.10 Å (106 to 107° apart) and 2 C at 1.52 Å (C–C–C 111 to 114°)", "C10 and C11": "2 C at 1.38 to 1.41 Å (128 to 129° apart) and 1 S at 1.74 to 1.75 Å", "C12": "3 H at 1.09 Å and 1 C at 1.52 Å", "H1, H2, H3, H4, H5, H6, H7, H8, H9, H10, H11 and H12": "1 C at 1.08 to 1.10 Å", "O": "1 C at 1.21 Å", "S1, S2 and S3": "2 C at 1.72 to 1.81 Å (92 to 104° apart)"}, "lowest_mixture_of_other_formulas": [{"formula": "CH4", "space_group": "I-43m", "share_of_atoms": 0.446, "formation_energy_eV_per_atom": -0.258, "structure_is_from": "the Materials Project"}, {"formula": "C", "share_of_atoms": 0.339}, {"formula": "H2O", "space_group": "R-3", "share_of_atoms": 0.107, "formation_energy_eV_per_atom": -1.067, "structure_is_from": "the Materials Project"}, {"formula": "S", "share_of_atoms": 0.107}], "energy_above_that_mixture_meV_per_atom": 155}, "structure": {"cell": {"a": 6.232, "b": 8.571, "c": 11.401, "alpha": 79.26, "beta": 78.87, "gamma": 87.69}, "sites": [["C", "2i", -0.0033, 0.2277, 0.2362], ["C", "2i", 0.0079, 0.9269, 0.6995], ["C", "2i", 0.0815, 0.7835, 0.0583], ["C", "2i", 0.0895, 0.9488, 0.9906], ["C", "2i", 0.1477, 0.2144, 0.5498], ["C", "2i", 0.1958, 0.2657, 0.1573], ["C", "2i", 0.2878, 0.4664, 0.4019], ["C", "2i", 0.2907, 0.9834, 0.9108], ["C", "2i", 0.3358, 0.2947, 0.4547], ["C", "2i", 0.3475, 0.1423, 0.1599], ["C", "2i", 0.439, 0.8599, 0.9098], ["C", "2i", 0.4829, 0.54, 0.3087], ["H", "2i", -0.0009, 0.2146, 0.5121], ["H", "2i", 0.1137, 0.2702, 0.6305], ["H", "2i", 0.1416, 0.6919, 0.7548], ["H", "2i", 0.1438, 0.4708, 0.3592], ["H", "2i", 0.2292, 0.3791, 0.0971], ["H", "2i", 0.2458, 0.5352, 0.4753], ["H", "2i", 0.3266, 0.099, 0.8545], ["H", "2i", 0.3747, 0.2274, 0.3805], ["H", "2i", 0.3701, 0.4658, 0.6516], ["H", "2i", 0.4542, 0.6642, 0.272], ["H", "2i", 0.4822, 0.2901, 0.4954], ["H", "2i", 0.481, 0.5226, 0.7681], ["O", "2i", 0.064, 0.2855, 0.8656], ["S", "2i", 0.2298, 0.0101, 0.5954], ["S", "2i", 0.2366, 0.9763, 0.2636], ["S", "2i", 0.3385, 0.6875, 0.011]], "relaxed_in": "r²SCAN+rVV10", "before_relaxation": {"source": "a measured one from the Crystallography Open Database", "space_group": "P-1", "cell": {"a": 6.356, "b": 8.636, "c": 11.64, "alpha": 78.83, "beta": 77.41, "gamma": 87.54}, "sites": [["C", "2i", 0.0022, 0.2241, 0.2315], ["C", "2i", 0.0051, 0.9266, 0.7028], ["C", "2i", 0.0805, 0.7842, 0.058], ["C", "2i", 0.0876, 0.9505, 0.9907], ["C", "2i", 0.1475, 0.2107, 0.5499], ["C", "2i", 0.2023, 0.2615, 0.1527], ["C", "2i", 0.2875, 0.4616, 0.4029], ["C", "2i", 0.2908, 0.9855, 0.911], ["C", "2i", 0.3344, 0.2907, 0.454], ["C", "2i", 0.3488, 0.1392, 0.1581], ["C", "2i", 0.4348, 0.8642, 0.9109], ["C", "2i", 0.4798, 0.5368, 0.3082], ["H", "2i", 0.0163, 0.2129, 0.5168], ["H", "2i", 0.1159, 0.2661, 0.6187], ["H", "2i", 0.1157, 0.7043, 0.7614], ["H", "2i", 0.1599, 0.4656, 0.3665], ["H", "2i", 0.2334, 0.361, 0.101], ["H", "2i", 0.2538, 0.5225, 0.4685], ["H", "2i", 0.3236, 0.0862, 0.8614], ["H", "2i", 0.3678, 0.2306, 0.388], ["H", "2i", 0.3944, 0.4652, 0.6555], ["H", "2i", 0.4451, 0.6464, 0.2768], ["H", "2i", 0.4635, 0.2875, 0.4891], ["H", "2i", 0.4878, 0.5224, 0.7573], ["O", "2i", 0.0649, 0.2852, 0.867], ["S", "2i", 0.228, 0.0089, 0.5975], ["S", "2i", 0.2368, 0.9762, 0.2627], ["S", "2i", 0.3339, 0.6912, 0.0115]]}}, "measured": ["Measured at 173 K: a = 6.356 Å, b = 8.636 Å, c = 11.640 Å, α = 78.83°, β = 77.41° and γ = 87.54° (Evans and White, Organic & biomolecular chemistry, 2013; COD 7152950). The relaxed volume is 4.0% smaller. In the measured cell, the relaxed fractional coordinates put every atom but H within 0.08 Å of its measured place, and every H within 0.21 Å. A measured place of H is often rough, above all where it was found with X-rays, which hardly see H and put it too near the atom that it is bonded to."], "notes_on_the_results": {"notes": ["DFT reaches this structure both by itself and after a learned potential has taken the relaxation's first steps. No distortion of lower symmetry was looked for, except any that an order of spins or orbitals brings, so the crystal may be unstable against one.", "With a gap as narrow as this crystal's, r²SCAN+rVV10 can put the wrong valley lowest, as it does in Ge.", "The strongest bonds, judged by their lengths, form separate C₂₄H₂₄O₂S₆ groups, and the shortest contact between those is H–H at 2.26 Å. Between atoms other than H it is C–O at 3.35 Å.", "No moments survive from a start with parallel spins.", "The band gap is indirect, from the zone-boundary point k = (0, 0.5, 0) to the zone-boundary point k = (0, 0, 0.5). The least direct gap lies at the zone-boundary point k = (0, 0.5, 0.5). Here k is in the reciprocal axes of the conventional cell.", "In our tests on crystals of molecules, so narrow a gap in r²SCAN+rVV10 was typically 25 to 40% narrower than HSE06's, which may itself be too narrow."]}, "run_times": {"relaxation_and_ground_state": ["The learned potential PET-MAD, first guess at the structure, which DFT may not use (56 atoms): 33 s on 4 vCPUs (AMD EPYC).", "r²SCAN+rVV10 single point, 2 runs (56 atoms, spin-polarised): 16 s (16 k-points) and 18 s (20 k-points) on 16 vCPUs (AMD EPYC).", "r²SCAN+rVV10 relaxation, 5 runs (56 atoms): from 16 s (36 k-points, 2 steps) to 41 s (36 k-points, 11 steps) on 16 vCPUs (AMD EPYC), summing to 2.2 min.", "r²SCAN+rVV10 single point with band energies, 2 runs (56 atoms, 48 k-points): 27 s (bands at 66 k-points) and 37 s (bands at 155 k-points) on 16 vCPUs (AMD EPYC).", "Together these used 64 vCPU-minutes."]}}